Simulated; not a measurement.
{"material": "VPd₂ on GaP(110)", "family": "metallic compounds on III–V and II–VI semiconductors", "design": {"semiconductor": "GaP", "face": "(110)", "contact": "VPd2"}, "name": "VPd₂ on GaP(110)", "semiconductor": "GaP", "semiconductor_face": "(110)", "contact": "VPd2", "contact_structure": "relaxed from COD 1523676", "contact_space_group": "Immm", "spin": "none, so any magnetic order is left out", "terminating_element": null, "segregated_element": null, "method": "Periodic cells of alternating semiconductor and contact, each with two interfaces and its own orientation of the contact, which takes the strain. The learned potential PET-MAD chose each cell's endings and arrangement. Our DFT code then relaxed all but the semiconductor's middle in r²SCAN (PAW, 480 eV). A barrier joins r²SCAN's Fermi level to the bulk's HSE06 band edges through the electrostatic potential in that middle, with spin–orbit coupling in the valence edge. It and the interface energy are means of the cell's two interfaces. The interface energy is against the bulk semiconductor and the strained contact, whose strain energy is the learned potential's, at the chemical potentials given, which are in the middle of any range that is left free, and against the pure element for any added atoms. That with no reservoir has each cell at the potentials that favour it least, of those that the two crystals allow. A relaxation has settled once its forces are under 0.12 eV/Å and the next step promises under 0.03 eV, or once they are under 0.35 eV/Å and two steps have gained under 0.03 eV.", "check_against_measurements": {"summary": "This method failed its comparison with measurements on such contacts. Against 47 published barriers of cleanly laid contacts on III–V crystals, nearly all pure metals and two on an antimony-covered face, it was 0.30 eV off (root mean square), and 0.19 eV too low on average. The difference between two contacts on one crystal was 0.22 eV off, which is worse than the 0.17 eV of predicting none, though the difference between two semiconductors under one metal did beat that. These compounds, the ordered alloys and interface energies are unchecked. So these values are this method's, and aren't known to be a real contact's.", "properties": {}}, "notes": ["every interface is clean and at 0 K; the search lets the outer 3 to 4 Å of each crystal mix, which for a reactive metal can take up most or all of the contact, as that may be only 11 Å thick", "the search is short and can miss the lowest arrangement, and the barriers have no image lowering or band bending", "the k-mesh is shifted to leave out the zone's centre, so states at a band's very edge aren't sampled; a negative barrier means that the Fermi level lies in the band, and its size is rough", "VASP supplied the band edges' small steps from the k-mesh to the true extrema, and the spin–orbit shift"], "caution": "Some of these results are doubtful; see the notes after them.", "electron_barrier_eV": 1.46, "hole_barrier_eV": 0.77, "hse06_band_gap_eV": 2.23, "interface_energy_J_per_m2": 0.37, "interface_energy_with_no_reservoir_J_per_m2": 0.91, "values_are": "means over the cells", "cells_without_a_result": 0, "barrier_standard_error_eV": 0.1, "barrier_standard_error_is": "from these cells' scatter", "chemical_potentials_against_the_elements_eV": {"Ga": -0.53, "P": -0.53, "V": -0.42, "Pd": -0.21}, "cells": [{"contact_face": "(001)", "contact_strains_percent": [2.2, 0.2], "area_angstrom2": 63.0, "formula": "Ga35P37Pd50V18", "electron_barrier_eV": 1.36, "hole_barrier_eV": 0.88, "interface_energy_J_per_m2": 0.34, "rough_electron_barriers_at_the_semiconductors_upper_and_lower_faces_from_the_field_in_its_middle_eV": [1.22, 1.49], "depth_of_the_deepest_atom_whose_bonding_differs_from_the_bulks_angstrom": 4.0, "k_mesh": [4, 4, 1], "largest_force_eV_per_angstrom": 0.088, "relaxation_settled": true, "thickest_mixed_layer_angstrom": 4.1, "contact_atoms": 68, "contact_atoms_over_3.6_angstrom_from_the_semiconductors": 27, "structure_from_the_learned_potential": {"lattice_angstrom": [[3.854, 5.45, 0.0], [-7.707, 5.45, 0.0], [-2.858, -0.728, 38.249]], "species": ["V", "V", "V", "V", "V", "V", "P", "P", "Pd", "Pd", "Pd", "Pd", "Pd", "Pd", "Pd", "Pd", "Ga", "Ga", "Ga", "Pd", "Pd", "P", "P", "P", "Pd", "Pd", "Ga", "P", "Ga", "Ga", "Ga", "P", "P", "Ga", "P", "Ga", "P", "Ga", "P", "Ga", "P", "Ga", "P", "Ga", "P", "Ga", "P", "Ga", "P", "Ga", "P", "Ga", "P", "Ga", "P", "Ga", "P", "Ga", "P", "Ga", "P", "Ga", "P", "Ga", "P", "Ga", "P", "Ga", "P", "Ga", "P", "Ga", "P", "Ga", "P", "P", "P", "P", "Ga", "Ga", "Ga", "Ga", "Ga", "Ga", "P", "P", "P", "Pd", "Pd", "Pd", "Pd", "Pd", "Ga", "Pd", "Pd", "Pd", "P", "Pd", "P", "Pd", "Pd", "Pd", "Pd", "Pd", "V", "V", "V", "V", "V", "V", "Pd", "Pd", "Pd", "Pd", "Pd", "Pd", "Pd", "Pd", "Pd", "Pd", "Pd", "Pd", "V", "V", "V", "V", "V", "V", "Pd", "Pd", "Pd", "Pd", "Pd", "Pd", "Pd", "Pd", "Pd", "Pd", "Pd", "Pd"], "cartesian_positions_angstrom": [[-0.134, 5.985, -14.901], [-5.025, 4.181, -14.818], [-4.184, 8.732, -14.778], [-1.236, 1.353, -14.801], [1.084, 2.326, -14.684], [-2.656, 5.082, -14.651], [-4.449, 6.498, -13.727], [-0.952, 3.518, -13.676], [-6.93, 5.343, -13.464], [-3.241, 2.582, -13.406], [1.827, 4.69, -13.32], [-2.302, 7.857, -13.22], [-0.767, 5.625, -12.52], [-4.55, 4.781, -12.103], [-0.845, 1.648, -12.022], [-5.601, 7.523, -11.903], [-3.997, 9.423, -11.626], [0.465, 3.739, -11.2], [-0.481, 7.81, -11.165], [-2.185, 3.837, -10.884], [-2.215, 9.283, -9.914], [-2.076, 1.719, -9.832], [-1.971, 6.91, -9.445], [-5.906, 6.643, -9.763], [3.51, 5.651, -9.679], [-0.017, 5.609, -9.715], [-3.812, 5.425, -9.666], [-3.903, 9.564, -7.844], [-5.818, 8.126, -7.786], [-1.924, 8.243, -7.473], [-1.877, 2.811, -7.69], [0.045, 4.158, -7.83], [-3.836, 4.132, -7.642], [-3.867, 5.486, -5.744], [-1.9, 6.769, -5.699], [-7.722, 5.44, -5.83], [-5.796, 6.819, -5.796], [0.054, 5.412, -5.827], [-1.915, 1.378, -5.799], [-1.927, 8.175, -3.854], [-3.854, 4.088, -3.854], [-5.781, 8.175, -3.854], [-3.854, 9.538, -3.854], [-1.927, 2.725, -3.854], [0.0, 4.088, -3.854], [-3.854, 5.45, -1.927], [-1.927, 6.812, -1.927], [-7.708, 5.45, -1.927], [-5.781, 6.812, -1.927], [0.0, 5.45, -1.927], [-1.927, 1.362, -1.927], [-1.927, 8.175, 0.0], [-3.854, 4.088, 0.0], [-5.781, 8.175, 0.0], [-3.854, 9.538, 0.0], [-1.927, 2.725, 0.0], [0.0, 4.088, 0.0], [-3.854, 5.45, 1.927], [-1.927, 6.812, 1.927], [-7.708, 5.45, 1.927], [-5.781, 6.812, 1.927], [0.0, 5.45, 1.927], [-1.927, 1.362, 1.927], [-1.927, 8.175, 3.854], [-3.854, 4.088, 3.854], [-5.781, 8.175, 3.854], [-3.854, 9.538, 3.854], [-1.927, 2.725, 3.854], [0.0, 4.088, 3.854], [-3.836, 5.463, 5.785], [-1.937, 6.84, 5.816], [-7.686, 5.452, 5.765], [-5.755, 6.81, 5.787], [-0.038, 5.457, 5.777], [-1.941, 1.287, 5.702], [-0.037, 3.991, 7.624], [-3.822, 4.078, 7.7], [-3.852, 9.624, 7.744], [-5.749, 8.21, 7.678], [-1.968, 2.66, 7.551], [-1.937, 8.235, 7.738], [-7.729, 5.672, 9.559], [-0.138, 4.234, 9.944], [-3.578, 4.536, 10.022], [1.862, 7.026, 9.655], [-5.85, 7.234, 9.841], [-1.981, 7.329, 9.897], [-3.88, 6.784, 11.045], [-0.077, 6.468, 10.814], [-1.895, 3.208, 11.287], [1.283, 3.117, 11.632], [-5.188, 3.356, 11.578], [-3.968, 9.169, 12.398], [-6.375, 5.739, 11.66], [2.394, 5.846, 11.793], [-1.976, 5.555, 12.699], [-4.304, 5.052, 13.152], [-2.373, 7.863, 14.001], [0.409, 6.106, 13.145], [-5.997, 9.821, 14.065], [0.349, 8.346, 13.846], [-0.834, 3.391, 13.931], [-5.048, 7.169, 13.878], [-3.627, 11.283, 14.105], [2.013, 6.891, 15.37], [-1.496, 9.962, 15.323], [-2.993, 5.294, 15.259], [-6.879, 7.922, 15.583], [-0.425, 6.053, 15.3], [-4.072, 8.995, 15.54], [1.531, 4.753, 16.727], [-2.282, 7.525, 16.651], [-1.062, 3.859, 16.625], [-3.587, 11.165, 16.759], [-4.858, 6.669, 16.648], [0.251, 8.425, 16.588], [-6.814, 7.979, 18.146], [-2.957, 5.254, 18.05], [2.171, 7.07, 18.085], [-4.222, 8.87, 18.124], [-1.652, 9.797, 18.091], [-0.379, 6.15, 18.077], [-3.6, 11.148, 19.449], [0.253, 8.425, 19.383], [1.56, 4.798, 19.441], [-4.9, 6.602, 19.438], [-2.273, 7.528, 19.413], [-1.064, 3.883, 19.413], [-6.814, 7.98, 20.781], [-2.976, 5.27, 20.71], [2.175, 7.074, 20.755], [-4.214, 8.851, 20.76], [-1.666, 9.803, 20.769], [-0.374, 6.134, 20.731], [-3.603, 11.163, 22.115], [0.256, 8.429, 22.121], [1.562, 4.756, 22.138], [-4.886, 6.654, 22.264], [-2.282, 7.479, 22.164], [-1.066, 3.91, 22.177]]}, "structure_relaxed_in_r2scan": {"lattice_angstrom": [[3.854, 5.45, 0.0], [-7.707, 5.45, 0.0], [-2.802, -0.772, 38.244]], "species": ["V", "V", "V", "V", "V", "V", "P", "P", "Pd", "Pd", "Pd", "Pd", "Pd", "Pd", "Pd", "Pd", "Ga", "Ga", "Ga", "Pd", "Pd", "P", "P", "P", "Pd", "Pd", "Ga", "P", "Ga", "Ga", "Ga", "P", "P", "Ga", "P", "Ga", "P", "Ga", "P", "Ga", "P", "Ga", "P", "Ga", "P", "Ga", "P", "Ga", "P", "Ga", "P", "Ga", "P", "Ga", "P", "Ga", "P", "Ga", "P", "Ga", "P", "Ga", "P", "Ga", "P", "Ga", "P", "Ga", "P", "Ga", "P", "Ga", "P", "Ga", "P", "P", "P", "P", "Ga", "Ga", "Ga", "Ga", "Ga", "Ga", "P", "P", "P", "Pd", "Pd", "Pd", "Pd", "Pd", "Ga", "Pd", "Pd", "Pd", "P", "Pd", "P", "Pd", "Pd", "Pd", "Pd", "Pd", "V", "V", "V", "V", "V", "V", "Pd", "Pd", "Pd", "Pd", "Pd", "Pd", "Pd", "Pd", "Pd", "Pd", "Pd", "Pd", "V", "V", "V", "V", "V", "V", "Pd", "Pd", "Pd", "Pd", "Pd", "Pd", "Pd", "Pd", "Pd", "Pd", "Pd", "Pd"], "cartesian_positions_angstrom": [[-0.107, 6.051, -14.904], [-5.088, 4.236, -14.81], [-4.192, 8.774, -14.744], [-1.339, 1.409, -14.824], [1.026, 2.4, -14.633], [-2.706, 5.142, -14.623], [-4.442, 6.498, -13.679], [-0.956, 3.61, -13.695], [-6.953, 5.449, -13.457], [-3.25, 2.676, -13.393], [1.819, 4.775, -13.332], [-2.311, 7.908, -13.194], [-0.739, 5.703, -12.513], [-4.646, 4.783, -12.063], [-0.852, 1.791, -12.041], [-5.598, 7.563, -11.906], [-4.074, 9.519, -11.678], [0.535, 3.86, -11.192], [-0.432, 7.819, -11.128], [-2.193, 3.951, -10.87], [-2.355, 9.088, -9.994], [-2.03, 1.801, -9.873], [-1.998, 6.737, -9.52], [-5.851, 6.715, -9.733], [3.564, 5.72, -9.666], [0.095, 5.658, -9.585], [-3.944, 5.336, -9.573], [-3.878, 9.546, -7.877], [-5.79, 8.14, -7.772], [-1.935, 8.168, -7.537], [-1.87, 2.788, -7.704], [0.055, 4.135, -7.787], [-3.853, 4.069, -7.587], [-3.878, 5.471, -5.734], [-1.911, 6.754, -5.709], [-7.702, 5.422, -5.845], [-5.791, 6.816, -5.8], [0.055, 5.424, -5.812], [-1.898, 1.366, -5.803], [-1.927, 8.175, -3.854], [-3.854, 4.088, -3.854], [-5.781, 8.175, -3.854], [-3.854, 9.538, -3.854], [-1.927, 2.725, -3.854], [0.0, 4.088, -3.854], [-3.854, 5.45, -1.927], [-1.927, 6.812, -1.927], [-7.708, 5.45, -1.927], [-5.781, 6.812, -1.927], [0.0, 5.45, -1.927], [-1.927, 1.362, -1.927], [-1.927, 8.175, 0.0], [-3.854, 4.088, 0.0], [-5.781, 8.175, 0.0], [-3.854, 9.538, 0.0], [-1.927, 2.725, 0.0], [0.0, 4.088, 0.0], [-3.854, 5.45, 1.927], [-1.927, 6.812, 1.927], [-7.708, 5.45, 1.927], [-5.781, 6.812, 1.927], [0.0, 5.45, 1.927], [-1.927, 1.362, 1.927], [-1.927, 8.175, 3.854], [-3.854, 4.088, 3.854], [-5.781, 8.175, 3.854], [-3.854, 9.538, 3.854], [-1.927, 2.725, 3.854], [0.0, 4.088, 3.854], [-3.844, 5.465, 5.769], [-1.941, 6.839, 5.812], [-7.689, 5.449, 5.774], [-5.758, 6.809, 5.775], [-0.041, 5.451, 5.78], [-1.943, 1.29, 5.708], [-0.028, 3.981, 7.619], [-3.849, 4.073, 7.67], [-3.856, 9.617, 7.752], [-5.747, 8.195, 7.67], [-1.969, 2.668, 7.555], [-1.953, 8.203, 7.754], [-7.723, 5.69, 9.567], [-0.191, 4.177, 9.959], [-3.679, 4.588, 9.97], [1.849, 7.043, 9.676], [-5.802, 7.23, 9.835], [-1.982, 7.28, 9.917], [-3.87, 6.769, 11.126], [-0.08, 6.41, 10.855], [-2.041, 3.265, 11.282], [1.329, 3.143, 11.6], [-5.19, 3.354, 11.569], [-3.994, 9.195, 12.436], [-6.418, 5.755, 11.676], [2.405, 5.91, 11.815], [-1.939, 5.526, 12.788], [-4.256, 5.042, 13.149], [-2.365, 7.897, 13.974], [0.422, 6.119, 13.166], [-6.009, 9.802, 14.04], [0.347, 8.346, 13.873], [-0.792, 3.269, 13.865], [-5.026, 7.182, 13.854], [-3.635, 11.321, 14.1], [2.045, 6.93, 15.42], [-1.513, 9.968, 15.347], [-3.063, 5.316, 15.313], [-6.865, 7.922, 15.589], [-0.355, 6.11, 15.343], [-4.067, 8.999, 15.518], [1.546, 4.741, 16.718], [-2.274, 7.55, 16.641], [-1.053, 3.887, 16.58], [-3.586, 11.165, 16.768], [-4.868, 6.701, 16.656], [0.263, 8.449, 16.615], [-6.826, 7.997, 18.155], [-2.948, 5.29, 18.047], [2.166, 7.085, 18.087], [-4.212, 8.873, 18.129], [-1.636, 9.816, 18.103], [-0.376, 6.146, 18.075], [-3.608, 11.154, 19.464], [0.252, 8.439, 19.401], [1.607, 4.82, 19.448], [-4.922, 6.61, 19.441], [-2.229, 7.56, 19.411], [-1.085, 3.889, 19.393], [-6.812, 7.985, 20.807], [-2.974, 5.279, 20.725], [2.179, 7.083, 20.777], [-4.211, 8.862, 20.785], [-1.674, 9.832, 20.806], [-0.364, 6.14, 20.747], [-3.607, 11.186, 22.18], [0.25, 8.439, 22.136], [1.554, 4.767, 22.159], [-4.859, 6.661, 22.29], [-2.298, 7.499, 22.161], [-1.047, 3.904, 22.177]]}}, {"contact_face": "(001)", "contact_strains_percent": [2.2, 0.2], "area_angstrom2": 42.0, "formula": "Ga26P28Pd33V12", "electron_barrier_eV": 1.56, "hole_barrier_eV": 0.67, "interface_energy_J_per_m2": 0.4, "rough_electron_barriers_at_the_semiconductors_upper_and_lower_faces_from_the_field_in_its_middle_eV": [1.51, 1.61], "k_mesh": [4, 4, 1], "largest_force_eV_per_angstrom": 0.075, "relaxation_settled": true, "thickest_mixed_layer_angstrom": 3.8, "contact_atoms": 45, "contact_atoms_over_3.6_angstrom_from_the_semiconductors": 19, "structure_from_the_learned_potential": {"lattice_angstrom": [[3.854, 5.45, 0.0], [-3.854, 5.45, 0.0], [-1.765, 1.516, 40.98]], "species": ["V", "V", "V", "V", "Pd", "Pd", "Pd", "P", "P", "Pd", "Pd", "Ga", "Pd", "Pd", "Pd", "Ga", "P", "Pd", "P", "P", "P", "Ga", "Ga", "Ga", "Ga", "P", "P", "Ga", "P", "Ga", "P", "Ga", "P", "Ga", "P", "Ga", "P", "Ga", "P", "Ga", "P", "Ga", "P", "Ga", "P", "Ga", "P", "Ga", "P", "Ga", "P", "Ga", "P", "Ga", "P", "P", "P", "Ga", "Ga", "Ga", "Ga", "P", "P", "Pd", "P", "P", "Pd", "Ga", "Pd", "Pd", "Ga", "Pd", "Pd", "Pd", "Pd", "V", "V", "V", "V", "Pd", "Pd", "Pd", "Pd", "Pd", "Pd", "Pd", "Pd", "V", "V", "V", "V", "Pd", "Pd", "Pd", "Pd", "Pd", "Pd", "Pd", "Pd"], "cartesian_positions_angstrom": [[0.285, 8.5, -17.237], [0.28, 3.13, -17.264], [0.204, 5.968, -17.158], [4.099, 5.697, -16.941], [-1.463, 4.395, -15.687], [-1.601, 7.269, -15.659], [1.469, 4.547, -15.399], [-0.482, 1.924, -15.473], [-0.091, 9.38, -15.181], [1.144, 7.313, -14.814], [-3.288, 5.811, -13.926], [-0.644, 5.802, -13.631], [-0.391, 3.176, -13.446], [-0.87, 8.434, -13.143], [1.883, 5.57, -12.686], [1.58, 8.076, -11.882], [0.229, 10.149, -11.798], [-2.773, 7.232, -11.601], [0.602, 4.026, -11.547], [-1.855, 6.748, -9.58], [1.888, 6.932, -9.713], [0.073, 5.403, -9.613], [-0.028, 10.991, -9.57], [-1.905, 8.15, -7.704], [1.904, 8.22, -7.738], [-0.035, 9.559, -7.702], [0.026, 4.055, -7.689], [-0.007, 0.018, -5.776], [-1.919, 6.803, -5.768], [0.01, 5.447, -5.78], [1.918, 6.835, -5.801], [1.927, 2.725, -3.854], [0.0, 9.538, -3.854], [-1.927, 2.725, -3.854], [0.0, 4.088, -3.854], [0.0, 0.0, -1.927], [-1.927, 6.812, -1.927], [0.0, 5.45, -1.927], [1.927, 6.812, -1.927], [-1.927, 8.175, 0.0], [0.0, 9.538, 0.0], [-1.927, 2.725, 0.0], [0.0, 4.088, 0.0], [0.0, 0.0, 1.927], [-1.927, 6.812, 1.927], [0.0, 5.45, 1.927], [1.927, 6.812, 1.927], [1.927, 2.725, 3.854], [0.0, 9.538, 3.854], [-1.927, 2.725, 3.854], [0.0, 4.088, 3.854], [0.002, 0.004, 5.777], [-1.928, 6.82, 5.795], [-0.006, 5.448, 5.785], [1.921, 6.803, 5.765], [-0.003, 9.526, 7.685], [-0.018, 4.062, 7.694], [1.909, 8.157, 7.703], [-1.929, 8.188, 7.745], [0.024, 10.99, 9.512], [0.017, 5.439, 9.601], [1.908, 6.831, 9.637], [-1.901, 6.862, 9.698], [1.86, 8.379, 11.35], [0.247, 4.151, 11.667], [0.333, 10.228, 11.797], [0.909, 1.91, 11.841], [-0.518, 7.43, 12.472], [-1.476, 5.082, 12.911], [2.243, 4.31, 12.994], [2.388, 6.903, 13.142], [0.133, 3.22, 14.366], [0.65, 8.687, 14.372], [-3.477, 5.948, 14.466], [0.479, 5.971, 14.476], [-1.525, 7.365, 15.709], [2.337, 4.522, 15.782], [-1.493, 4.737, 15.848], [2.335, 7.277, 15.941], [-3.44, 5.977, 17.115], [0.408, 3.254, 17.065], [0.413, 5.978, 17.129], [0.424, 8.708, 17.068], [2.34, 7.344, 18.53], [-1.511, 4.611, 18.495], [-1.51, 7.348, 18.484], [2.342, 4.613, 18.486], [0.411, 8.71, 19.834], [-3.438, 5.984, 19.835], [0.414, 3.24, 19.83], [0.413, 5.97, 19.851], [2.329, 7.329, 21.182], [-1.512, 4.62, 21.134], [-1.494, 7.35, 21.167], [2.337, 4.611, 21.135], [0.455, 8.69, 22.643], [-3.419, 5.985, 22.588], [0.374, 3.247, 22.592], [0.414, 5.996, 22.687]]}, "structure_relaxed_in_r2scan": {"lattice_angstrom": [[3.854, 5.45, 0.0], [-3.854, 5.45, 0.0], [-1.739, 1.569, 40.969]], "species": ["V", "V", "V", "V", "Pd", "Pd", "Pd", "P", "P", "Pd", "Pd", "Ga", "Pd", "Pd", "Pd", "Ga", "P", "Pd", "P", "P", "P", "Ga", "Ga", "Ga", "Ga", "P", "P", "Ga", "P", "Ga", "P", "Ga", "P", "Ga", "P", "Ga", "P", "Ga", "P", "Ga", "P", "Ga", "P", "Ga", "P", "Ga", "P", "Ga", "P", "Ga", "P", "Ga", "P", "Ga", "P", "P", "P", "Ga", "Ga", "Ga", "Ga", "P", "P", "Pd", "P", "P", "Pd", "Ga", "Pd", "Pd", "Ga", "Pd", "Pd", "Pd", "Pd", "V", "V", "V", "V", "Pd", "Pd", "Pd", "Pd", "Pd", "Pd", "Pd", "Pd", "V", "V", "V", "V", "Pd", "Pd", "Pd", "Pd", "Pd", "Pd", "Pd", "Pd"], "cartesian_positions_angstrom": [[0.257, 8.408, -17.287], [0.284, 3.179, -17.29], [0.172, 5.906, -17.157], [4.074, 5.621, -16.859], [-1.461, 4.369, -15.697], [-1.579, 7.256, -15.624], [1.482, 4.526, -15.425], [-0.368, 1.988, -15.45], [-0.074, 9.333, -15.202], [1.224, 7.266, -14.923], [-3.309, 5.788, -13.935], [-0.59, 5.8, -13.697], [-0.397, 3.201, -13.438], [-0.72, 8.428, -13.149], [1.895, 5.528, -12.697], [1.629, 8.077, -11.809], [0.298, 10.157, -11.765], [-2.71, 7.243, -11.664], [0.574, 4.028, -11.529], [-1.895, 6.766, -9.571], [1.864, 6.91, -9.673], [0.028, 5.408, -9.608], [-0.044, 10.996, -9.553], [-1.932, 8.167, -7.698], [1.89, 8.215, -7.716], [-0.047, 9.556, -7.693], [-0.001, 4.069, -7.678], [-0.017, 0.014, -5.774], [-1.932, 6.808, -5.775], [-0.003, 5.45, -5.773], [1.91, 6.833, -5.79], [1.927, 2.725, -3.854], [0.0, 9.538, -3.854], [-1.927, 2.725, -3.854], [0.0, 4.088, -3.854], [0.0, 0.0, -1.927], [-1.927, 6.812, -1.927], [0.0, 5.45, -1.927], [1.927, 6.812, -1.927], [-1.927, 8.175, 0.0], [0.0, 9.538, 0.0], [-1.927, 2.725, 0.0], [0.0, 4.088, 0.0], [0.0, 0.0, 1.927], [-1.927, 6.812, 1.927], [0.0, 5.45, 1.927], [1.927, 6.812, 1.927], [1.927, 2.725, 3.854], [0.0, 9.538, 3.854], [-1.927, 2.725, 3.854], [0.0, 4.088, 3.854], [0.004, -0.004, 5.78], [-1.924, 6.812, 5.796], [-0.002, 5.439, 5.786], [1.926, 6.804, 5.774], [-0.007, 9.518, 7.694], [-0.002, 4.06, 7.706], [1.918, 8.162, 7.698], [-1.925, 8.159, 7.74], [0.03, 10.973, 9.538], [0.027, 5.431, 9.617], [1.913, 6.824, 9.641], [-1.889, 6.844, 9.694], [1.72, 8.4, 11.337], [0.277, 4.153, 11.694], [0.303, 10.313, 11.874], [0.902, 1.909, 11.849], [-0.524, 7.453, 12.46], [-1.438, 5.13, 12.853], [2.242, 4.29, 13.026], [2.394, 6.943, 13.123], [0.041, 3.253, 14.304], [0.762, 8.712, 14.273], [-3.481, 5.94, 14.415], [0.496, 5.97, 14.452], [-1.522, 7.298, 15.719], [2.331, 4.674, 15.806], [-1.491, 4.772, 15.822], [2.341, 7.271, 15.933], [-3.43, 5.983, 17.076], [0.427, 3.267, 17.013], [0.409, 5.991, 17.106], [0.407, 8.715, 17.0], [2.338, 7.36, 18.496], [-1.515, 4.626, 18.46], [-1.514, 7.354, 18.476], [2.353, 4.626, 18.462], [0.409, 8.734, 19.831], [-3.443, 5.986, 19.801], [0.418, 3.27, 19.807], [0.418, 5.963, 19.814], [2.335, 7.338, 21.16], [-1.512, 4.624, 21.12], [-1.502, 7.349, 21.179], [2.33, 4.61, 21.125], [0.477, 8.697, 22.662], [-3.447, 5.976, 22.571], [0.358, 3.257, 22.596], [0.438, 6.005, 22.664]]}}], "notes_on_the_results": {"notes": ["in cell 2 the two interfaces together are rich in the semiconductor's anions, as the search could choose among a face's endings and add atoms; a real contact with fewer to draw on could have another barrier", "in all of its cells the two crystals have mixed, so the interface isn't abrupt: the barrier there is that of the mixed layer found, and not of the contact's own crystal and face, and the interface energy includes the heat of that reaction, as far as this thin cell and short search let it go", "the search could add or remove atoms at the chemical potentials given, as if from a reservoir, and the interface energy includes what that gained; had the two crystals been their only source, with pure elements left over, the same cells would give 0.91 J/m², or less if those elements reacted in turn"]}, "run_times": ["structure search with the learned potential PET-MAD, 2 runs (99 to 140 atoms): 603 to 613 s each on 16 vCPUs (AMD EPYC, Intel Xeon).", "r²SCAN relaxation in our DFT code, 2 runs (99 to 140 atoms): 116 to 173 s each on 16 vCPUs (AMD EPYC).", "r²SCAN single point in our DFT code (140 atoms): 1,002 s on 16 vCPUs (Intel Xeon).", "r²SCAN single point in our DFT code (99 atoms): 197 s on 16 vCPUs (Intel Xeon)."]}